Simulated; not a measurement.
{"formula": "CsNiP3O9", "space_group": "R3", "property": "electric field gradients and quadrupole couplings", "method": {"name": "r²SCAN+U (U = 2.4 eV on Ni)", "program": "our DFT code", "known_error": "In our tests on 74 crystals, none a known magnet or with a U, 83 quadrupole couplings lay typically 10% from the measured ones, but small ones can be far off, and in four salts with nearly degenerate d orbitals Fe's Mössbauer splittings were mostly 1.6 to 3 times too large."}, "notes": ["The gradients are for atoms at rest. Vzz is the tensor's principal value of largest size. A coupling is the size of eQVzz/h, for the isotope's tabulated quadrupole moment Q (Stone, IAEA, INDC(NDS)-0833, 2021). A site's number counts its element's sites in the structure's order.", "The gradient at Ni is less sure than the known error says. In our repeats of gradients over 0.3 × 10²¹ V/m² that passed our other checks, our DFT code's and VASP's sizes differed by over a quarter at 17 of 48 sites of Ni and 12 of 44 of Ir, against 4% of all others.", "The gradients are those of the magnetic state, whose order, uneven filling of the orbitals or slight distortion can give a site a gradient or an asymmetry that the structure's symmetry forbids. Where it makes a site's atoms differ, the largest is given. An NQR line leaves out the hyperfine field of that order, which would split it.", "The remaining notes are on the crystal's structure and ground state.", "In our tests on oxides of divalent Mn or Ni, the gap in r²SCAN with a U was mostly too narrow, by up to 1.8 eV.", "r²SCAN+U can choose the wrong magnetic order, or give one to a crystal that really has none."], "caution": "The crystal's structure or ground state is in some doubt; see the notes after the results.", "values": {"sites": {"Cs": {"Vzz_1e21_V_per_m2": -16.9, "asymmetry": 0.0, "isotope": "133Cs", "quadrupole_coupling_size_MHz": 1.41, "highest_NQR_line_MHz": 0.301}, "Ni": {"Vzz_1e21_V_per_m2": 0.23, "asymmetry": 0.0, "isotope": "61Ni", "quadrupole_coupling_size_MHz": 0.891, "highest_NQR_line_MHz": 0.446}, "P": {"Vzz_1e21_V_per_m2": -8.49, "asymmetry": 0.36}, "O1": {"Vzz_1e21_V_per_m2": 13.7, "asymmetry": 0.29, "Vzz_axis": "at 22° to its shortest bond (to P)", "isotope": "17O", "quadrupole_coupling_size_MHz": 8.47, "highest_NQR_line_MHz": 2.5}, "O2": {"Vzz_1e21_V_per_m2": 9.02, "asymmetry": 0.27, "Vzz_axis": "towards a neighbouring P", "isotope": "17O", "quadrupole_coupling_size_MHz": 5.58, "highest_NQR_line_MHz": 1.65}, "O3": {"Vzz_1e21_V_per_m2": 9.03, "asymmetry": 0.25, "Vzz_axis": "towards a neighbouring P", "isotope": "17O", "quadrupole_coupling_size_MHz": 5.59, "highest_NQR_line_MHz": 1.66}}}, "structure": {"cell": {"a": 10.252, "c": 7.43}, "sites": [["Cs", "3a", 0, 0, 0], ["Ni", "3a", 0, 0, 0.4993], ["P", "9b", 0.095, 0.7595, 0.3389], ["O", "9b", 0.0122, 0.6606, 0.5153], ["O", "9b", 0.0913, 0.9024, 0.3399], ["O", "9b", 0.1896, 0.0914, 0.6576]], "relaxed_in": "r²SCAN+U (U = 2.4 eV on Ni)", "starting_structure": "a calculated one from the Open Quantum Materials Database"}, "ground_state": {"method": "r²SCAN+U", "program": "our DFT code", "energy_above_hull_meV_per_atom": 0, "magnetic_order": "antiferromagnetic"}, "notes_on_the_results": {"notes": ["By Löwdin's projections, O1's p orbital along the axis of Vzz holds 1.48 electrons, and the two across it 1.81 each on average; O2's p orbital along the axis of Vzz holds 1.57 electrons, and the two across it 1.77 each on average; O3's p orbital along the axis of Vzz holds 1.57 electrons, and the two across it 1.77 each on average. These counts move charge from anions to cations, so they compare only between sites with like neighbours, and to about 0.03 electron. In our tests such counts followed large changes of a gradient, but not always those of about 10%.", "The remaining notes are on the crystal's structure and ground state.", "The crystal's relaxation moved far from the starting structure."]}, "run_times": {"this_property": ["Our DFT code, r²SCAN+U single point with electric field gradients (28 atoms, 108 k-points, spin-polarised): 44 s on 16 vCPUs (Intel Xeon).", "Our DFT code, r²SCAN+U single point (28 atoms, 108 k-points, spin-polarised): 81 s on 16 vCPUs (Intel Xeon).", "Together these used 33 vCPU-minutes."]}}